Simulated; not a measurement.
{"formula": "Na5Al3F14", "space_group": "P4/mnc", "property": "large polarons", "method": {"name": "r²SCAN, by Fröhlich's model and Feynman's solution of it, from the band masses, the Born charges and the vibrations at Γ", "program": "dft", "known_error": "In our tests on six simple semiconductors and halides, the electrons' coupling lay within 20% of the value that follows from measurements in five (listed by Devreese, arXiv:cond-mat/0004497) and was half of it in CuCl (whose measured phonon we took from memory), and holes, edges of d or f bands and compounds of Pb, Bi or Po weren't tested."}, "notes": ["Masses are in electron masses, at the polar phonons' energy from each band edge, and α is the Fröhlich coupling. The model leaves out short-range forces, which can trap a carrier whatever its α.", "The remaining notes are on the crystal's structure and ground state.", "The gap of a halide in r²SCAN is typically 25 to 35% too narrow, by our tests."], "caution": "Some of these results are doubtful; see the notes after them.", "values": {"electron_frohlich_coupling": null, "electron_polaron_binding_meV": null, "electron_polaron_mass_m_e": null, "hole_frohlich_coupling": null, "hole_polaron_binding_meV": null, "hole_polaron_mass_m_e": null, "mean_longitudinal_polar_phonon_meV": null}, "structure": {"cell": {"a": 6.952, "c": 10.375}, "sites": [["Na", "2a", 0, 0, 0], ["Na", "8g", 0.2199, 0.7199, 0.25], ["Al", "2b", 0, 0, 0.5], ["Al", "4c", 0, 0.5, 0], ["F", "4e", 0, 0, 0.3272], ["F", "8h", 0.2522, 0.5735, 0], ["F", "16i", 0.0413, 0.3197, 0.1207]], "relaxed_in": "r²SCAN", "starting_structure": "a measured one from the Crystallography Open Database"}, "ground_state": {"method": "r²SCAN", "program": "dft", "energy_above_hull_meV_per_atom": 0, "magnetic_order": "none"}, "notes_on_the_results": {"notes": ["A vibration at Γ is imaginary, at 31i cm⁻¹, so the crystal would distort. That vibration's kinetic energy is 85% F and 15% Na.", "ε∞ is 1.86. What follows is for the undistorted crystal, and leaves out any vibration that stays imaginary with the long wave's own field. By the others, 1/ε∞ − 1/ε₀, as a mean over directions, is 0.427. The longitudinal polar modes that screen most lie between 18 and 90 meV. One mean stands for them only roughly. Of all this, only ε∞ counts as a value.", "Electrons, at Γ: the conductivity mass is 0.57, and α uses ⟨√m⟩² = 0.57. Summed over the polar modes, α is 6.02, and with a mean phonon of 43 meV the length √(ħ/2mω) is 12.4 Å. The polaron is bound by 293 meV, and its mass is 3.9. The polaron's binding and mass are unsure, since so strongly coupled a carrier may well trap itself and hop, which a large polaron's model doesn't describe. None of these numbers for the electrons counts as a value, since the crystal would distort.", "Holes, at M: the conductivity mass is 7.3, and α uses ⟨√m⟩² = 9.8, over 2 bands. Summed over the polar modes, α is 25.29, and with a mean phonon of 43 meV the length √(ħ/2mω) is 3.0 Å. The polaron is bound by 3060 meV, and its mass is 96000. With the band's anisotropy, the coupling is taken to add to the polaron's mass as α = 28.89 would in a round band. The bands' mixing, which is left out, would make the polaron heavier. By direction and band, the masses run from about 4.5 to 30 or more, so one mass stands for them only roughly. The polaron's binding and mass are unsure, since so strongly coupled a carrier may well trap itself and hop, which a large polaron's model doesn't describe. None of these numbers for the holes counts as a value, since the crystal would distort."]}, "run_times": {"this_property": ["r²SCAN DFPT Γ-point phonons, permittivity and Born charges with their ground state (44 atoms, 36 k-points): 27 min on 16 vCPUs (Intel Xeon).", "r²SCAN single point with band energies, 2 runs (44 atoms, 36 k-points, bands at 49 k-points): 24 to 29 s each on 16 vCPUs (Intel Xeon).", "Together these used 7.4 vCPU-hours."]}}